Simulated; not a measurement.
{"compound": "V(NMe2)4", "formula": "C8H24N4V", "g_per_mol": 227.2, "ligands_with_charges_guessed_from_their_bond_lengths": {"NMe2": "C[N-]C, bound by 1 N"}, "crystal": "The start is a measured structure (at 150 K, Dubberley et al., 2001, doi:10.1107/S0108270101008368; COD 2012136). As it's used here, it's in P-1 and is made of molecules, with 4 C8H24N4V in a primitive cell.", "method": "Plane-wave PAW DFT in VASP 6.6.1, at 520 eV, without spin–orbit coupling. rev-vdW-DF2 relaxed the crystal, with its cell and in its starting symmetry unless a mode at Γ proved clearly unstable, and the free molecule. r²SCAN-D4, r²SCAN+rVV10 and, in all but the dearest crystals, PBE0-D4 are single points on those structures. The compound is taken to stay this crystal and to evaporate whole: melting, other crystal forms, the loss of a ligand and decomposition weren't calculated, so a value doesn't show that it can be sublimed. Each molecule is in a cube that keeps it over 9 Å from its images, with a dipole correction. The crystal's k-mesh is 2×2×2 for its energies, in a primitive cell of 8.2×12.0×13.6 Å, and repeats over at least 10.5 Å for its relaxation. PBE0's exact exchange is cut off at 7 Å in both phases. No larger or smaller molecule was tried in the vapour. Every method shares rev-vdW-DF2's harmonic vibrations. The crystal has no thermal expansion or disorder, which overstates the entropy of sublimation and the pressure. The gas is ideal, with one conformer and any mirror image. Above its melting point the real pressure is the liquid's, which is lower. The vibrations come from finite differences, of 0.015 Å in the gas and 0.015 Å in the crystal, in a cell of 296 atoms at one k-point, with Phonopy and no dipole–dipole correction. Imaginary modes count as real, and none as under 8 cm⁻¹. By our own approximation, each group that can turn has a weak further spring, so that its entropy tends to a free rotor's and doesn't grow without limit.", "known_errors": ["In a check against measurements, rev-vdW-DF2 met our marks for enthalpies and temperatures, but missed our mark for changes between like compounds. They're mostly halides, carbonyls, cyclopentadienyls and β-diketonates, with no amide or alkoxide. Some vibrations, single points and gases' shapes were redone after its first scores.", "On 69 measured crystals the enthalpy's mean error was 13% in rev-vdW-DF2, 13% in r²SCAN-D4, 19% in r²SCAN+rVV10 and 11% in PBE0-D4, with biases of +8%, +3%, +17% and +3%. Part of that is the measurements', as two of one compound differ by 13% on average, in the 39 that have several. In rev-vdW-DF2 the change between 92 like pairs was off by 14 kJ/mol (81% of its mean size), with the right sign in 40 of the 53 changes of 10 kJ/mol or more.", "On 29, the kelvins at which a measured pressure is reached were off by 8%, 12%, 8% and 12%, in that order of methods, and the pressures by a mean 1.0, 1.6, 1.0 and 1.7 powers of ten. For the 16 metal-organics, hypothetical packings included, log10 of the calculated pressure over the measured one averaged +1.2, +1.9, +0.1 and +2.4, and 9 M(acac)3's entropies of sublimation were 12 to 20% too high, which r²SCAN+rVV10's high enthalpies offset.", "Hypothetical packings were off by 24% in 25 enthalpies and 15% in 6 temperatures, in rev-vdW-DF2. The worst temperature, ZrBr4's, was off by -44%.", "A second DFT program, our DFT code, repeated 44 early crystals' static energies on the same structures. It differed by a mean 1.5% in r²SCAN+rVV10, but was always lower in rev-vdW-DF2: by 4 to 7% for compounds with carbon, and by up to 18% for halides.", "In small crystals, 680 eV (six tested) or finer grids (five) moved the static energies by 0.6% at most. Another 3 Å on the least vacuum and the mesh's least repeat (eleven) moved them by up to 0.3%, or 2% in SbI3. A larger cell for the vibrations moved six crystals' entropies by up to 1.6%, and their lowest optical modes by up to 7%, but in 39 whose first cell had forces of over 0.04 eV/Å it moved the entropy by up to 6%, and in 17 of those a low mode by 10 to 58%. ", "For a random 30 early molecules of over 35 atoms, a longer search of the gas's shapes, from another seed, gained at most 0.6 kJ/mol (0.3% of the static energy). "], "spin": {"net_unpaired_electrons": "1", "about": "The lowest that was found in r²SCAN, for the molecule in its starting shape. It's held in both phases, with the crystal's molecules parallel.", "others_in_kJ_per_mol_above_it": {"3": 282}}, "sublimation": [{"change": "V(NMe2)4, crystal → V(NMe2)4, gas", "static_energy_kJ_per_mol": {"rev-vdW-DF2": 87.3, "r²SCAN-D4": 81.4, "r²SCAN+rVV10": 93.5, "PBE0-D4": 73.7, "range": "19.8 kJ/mol, 24% of their mean size"}, "enthalpy_at_298_K_kJ_per_mol": {"rev-vdW-DF2": 83.1, "r²SCAN-D4": 77.3, "r²SCAN+rVV10": 89.3, "PBE0-D4": 69.5, "range": "19.8 kJ/mol, 25% of their mean size"}, "entropy_at_298_K_and_1_bar_J_per_mol_K": 216, "zero_point_change_kJ_per_mol": -3.7}], "vapour_pressure_over_the_crystal": {"°C": [-25, 25, 75], "log10_Pa": {"r²SCAN-D4": [0.0, 2.8, 4.7], "r²SCAN+rVV10": [-2.5, 0.7, 2.9], "PBE0-D4": [4.1, 5.9]}, "K_at_which_it_is_133_Pa_(1_Torr)": {"rev-vdW-DF2": 306, "r²SCAN-D4": 285, "r²SCAN+rVV10": 329, "PBE0-D4": 256, "range": "73 K, 25% of their mean size"}}, "parts_of_the_first_static_energy_kJ_per_mol": {"parting_the_rigid_molecules_in_rev-vdW-DF2": 89.7, "their_relaxing_in_the_gas_in_rev-vdW-DF2": -2.4, "the_D4_term_of_r²SCAN-D4": 53.2, "the_D4_term_of_PBE0-D4": 85.7}, "in_rev-vdW-DF2": {"mean_bonds_Å": {"measured": {"V–N": 1.869}, "relaxed_crystal": {"V–N": 1.877}, "gas": {"V–N": 1.876}}, "crystal": {"density_g_per_cm3": 1.181, "short_contacts_between_molecules_Å": {"N···H": 2.52, "C···H": 2.78, "H···H": 2.25}, "lowest_optical_modes_at_Γ_cm-1": "25 33 37 39 44 47 51 53 54 54 57 58", "space_group": "P-1", "hall_symbol": "-P 1", "cell_Å_and_degrees": [8.215, 11.99, 13.643, 75.807, 79.358, 84.351], "fractional_sites": "V 0.2195 0.2492 0.5251; V 0.2028 0.2489 0.0212; N 0.3481 0.3709 0.4447; N 0.3678 0.1336 0.5834; N 0.0707 0.3034 0.6274; N 0.0899 0.1881 0.4529; N 0.2831 0.2742 0.1336; N 0.2647 0.0984 0.0056; N 0.9714 0.2721 0.0463; N 0.2950 0.3514 0.9006; C 0.2830 0.4893 0.4162; C 0.5102 0.3537 0.3847; C 0.5104 0.1594 0.6218; C 0.3290 0.0132 0.6214; C 0.1164 0.3859 0.6786; C 0.9379 0.2335 0.6911; C 0.1540 0.1039 0.3926; C 0.9298 0.2412 0.4303; C 0.2188 0.3681 0.1829; C 0.4511 0.2358 0.1500; C 0.2742 0.9988 0.0906; C 0.2444 0.0653 0.9132; C 0.8807 0.2207 0.1470; C 0.8667 0.3038 0.9677; C 0.2423 0.4728 0.8812; C 0.4570 0.3316 0.8415; H 0.1578 0.5013 0.4594; H 0.2757 0.5161 0.3332; H 0.3646 0.5497 0.4316; H 0.5073 0.3787 0.3011; H 0.5556 0.2628 0.4042; H 0.6024 0.4070 0.3994; H 0.4932 0.1346 0.7068; H 0.6249 0.1121 0.5929; H 0.5314 0.2522 0.5971; H 0.2134 0.9978 0.5981; H 0.3131 0.9868 0.7064; H 0.4295 0.9553 0.5910; H 0.2208 0.4349 0.6307; H 0.1533 0.3429 0.7536; H 0.0109 0.4484 0.6934; H 0.8241 0.2878 0.7094; H 0.9735 0.1856 0.7654; H 0.9065 0.1704 0.6519; H 0.1638 0.1412 0.3089; H 0.2783 0.0695 0.4081; H 0.0724 0.0301 0.4120; H 0.8830 0.3026 0.4785; H 0.8371 0.1750 0.4453; H 0.9364 0.2882 0.3488; H 0.2184 0.3415 0.2668; H 0.0912 0.3956 0.1698; H 0.2960 0.4442 0.1527; H 0.5352 0.3081 0.1246; H 0.5011 0.1699 0.1069; H 0.4562 0.1982 0.2325; H 0.3827 0.9400 0.0723; H 0.1620 0.9481 0.1079; H 0.2864 0.0255 0.1605; H 0.1315 0.0161 0.9254; H 0.2345 0.1418 0.8500; H 0.3520 0.0093 0.8878; H 0.8073 0.1491 0.1441; H 0.9671 0.1862 0.2014; H 0.7928 0.2844 0.1787; H 0.7683 0.3700 0.9846; H 0.9408 0.3394 0.8925; H 0.8031 0.2289 0.9613; H 0.1228 0.4875 0.9297; H 0.3351 0.5248 0.8968; H 0.2274 0.5076 0.7998; H 0.4967 0.2394 0.8591; H 0.4543 0.3597 0.7579; H 0.5532 0.3804 0.8577"}, "gas": {"V(NMe2)4": {"search": "The learned potential OrbMol-v2 relaxed 32 shaken starts, with any groups turned, and no other isomer tried. DFT relaxed the shape that it has in the crystal's start, and the potential's lowest. They ended within 0.3 kJ/mol.", "ligand_atoms_at_bonding_distance": "V has 4 N", "dipole_D": 0.0, "symmetry_within_0.3_Å": {"symmetry_number": 4}, "lowest_modes_cm-1": "36 68 68 71 71 73 100 100 110 154 154 180", "structure_Å": "V 0.000 0.000 0.000; N 1.857 0.226 0.145; N -0.363 -0.996 -1.548; N -0.617 -0.885 1.535; N -0.876 1.654 -0.132; C 2.505 0.588 1.394; C 2.703 0.502 -1.005; C -1.675 -1.016 -2.175; C 0.451 -2.127 -1.960; C 0.113 -1.979 2.154; C -2.014 -0.868 1.939; C -0.943 2.406 -1.373; C -1.141 2.493 1.025; H 1.833 0.406 2.246; H 2.801 1.658 1.411; H 3.429 -0.007 1.550; H 3.004 1.570 -1.049; H 2.178 0.255 -1.939; H 3.636 -0.097 -0.964; H -1.590 -0.941 -3.279; H -2.223 -1.956 -1.954; H -2.286 -0.173 -1.821; H -0.042 -3.095 -1.734; H 1.423 -2.110 -1.445; H 0.639 -2.105 -3.053; H 1.156 -1.993 1.806; H -0.343 -2.964 1.920; H 0.119 -1.878 3.259; H -2.109 -0.714 3.034; H -2.524 -1.824 1.699; H -2.553 -0.056 1.430; H -0.235 3.261 -1.377; H -0.704 1.760 -2.230; H -1.959 2.826 -1.530; H -1.048 1.911 1.954; H -2.166 2.916 0.984; H -0.437 3.350 1.084"}}}, "run_times": ["r²SCAN single point on a molecule, to choose its spin, in VASP, 2 runs (37 atoms): 307 to 404 s each on 16 vCPUs (AMD EPYC, Intel Xeon).", "rev-vdW-DF2 relaxation of a crystal and its cell in VASP (148 atoms): 1,172 s on 16 vCPUs (AMD EPYC).", "rev-vdW-DF2 force constants of a crystal by finite differences in VASP, 45 runs (296 atoms): 1,836 to 4,202 s each on 32 vCPUs (AMD EPYC, Intel Xeon).", "phonons and free energies from the force constants, in Phonopy (148 atoms): 8 s on 4 vCPUs (AMD EPYC).", "single points on a crystal, up to r²SCAN+rVV10, in VASP (148 atoms): 3,083 s on 16 vCPUs (AMD EPYC).", "single points on a crystal, up to PBE0, in VASP (148 atoms): 16,904 s on 32 vCPUs (AMD EPYC).", "rev-vdW-DF2 single point on a molecule in its crystal's shape, in VASP, 2 runs (37 atoms): 2,211 to 2,528 s each on 16 vCPUs (AMD EPYC).", "a search of a molecule's shapes, with the learned potential OrbMol-v2 (37 atoms): 109 s on 8 vCPUs (AMD EPYC).", "rev-vdW-DF2 relaxation of a molecule in VASP, 2 runs (37 atoms): 382 to 609 s each on 16 vCPUs (AMD EPYC).", "rev-vdW-DF2 force constants of a molecule by finite differences in VASP (37 atoms): 2,250 s on 16 vCPUs (AMD EPYC).", "single points on a molecule, up to r²SCAN+rVV10, in VASP (37 atoms): 2,888 s on 16 vCPUs (AMD EPYC).", "single points on a molecule, up to PBE0, in VASP (37 atoms): 3,359 s on 16 vCPUs (AMD EPYC)."]}